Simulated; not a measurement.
{"formula": "Mg14MnFeO16", "space_group": "Pmmm", "property": "infrared spectrum", "method": {"name": "r²SCAN+U (U = 1.7 eV on Mn and 2.5 eV on Fe), from the harmonic vibrations at Γ and the Born charges, with those charges from Berry phases, and with the electronic permittivity in HSE06", "program": "dft", "known_error": "In our tests of r²SCAN on 200 measured infrared and Raman lines of 41 crystals, half of the frequencies were within 1.6% and nine in ten within 7%, soft ones worst, but no intensity was compared with a measurement; none of those tests was on a magnet."}, "notes": ["By symmetry, the optical modes are 12Ag + 6B1g + 6B2g + 12B3g, seen in Raman spectra alone; 19B1u + 19B2u + 17B3u, seen in infrared spectra alone; and 2Au, seen in neither.", "Only a few kinds of bond are examined in naming a mode's motion, so it may also stretch others.", "The lines are at their harmonic, transverse frequencies. Stability away from Γ wasn't calculated. Intensities are areas, averaged over directions and for a mole of the formula as it's written. A relative one has the largest as 100, and is null where symmetry forbids the line. Brackets give the direction of the field that is absorbed. Only the main shares of the kinetic energy are given.", "The remaining notes are on the crystal's structure and ground state.", "In our tests on oxides, the gap in r²SCAN with a U missed measured ones by 0.5 eV on average, and was about as often too wide as too narrow.", "r²SCAN+U can choose the wrong magnetic order, or give one to a crystal that really has none."], "caution": "Some of these results are doubtful; see the notes after them.", "structure": {"cell": {"a": 4.243, "b": 8.442, "c": 8.485}, "sites": [["Mg", "1a", 0, 0, 0], ["Mg", "1e", 0, 0.5, 0], ["Mg", "2o", 0.5, 0.2507, 0], ["Mg", "2p", 0.5, 0.2521, 0.5], ["Mg", "2s", 0.5, 0, 0.2476], ["Mg", "2t", 0.5, 0.5, 0.2501], ["Mg", "4u", 0, 0.2513, 0.2473], ["Mn", "1c", 0, 0, 0.5], ["Fe", "1g", 0, 0.5, 0.5], ["O", "1b", 0.5, 0, 0], ["O", "1d", 0.5, 0, 0.5], ["O", "1f", 0.5, 0.5, 0], ["O", "1h", 0.5, 0.5, 0.5], ["O", "2m", 0, 0.2497, 0], ["O", "2n", 0, 0.2558, 0.5], ["O", "2q", 0, 0, 0.2427], ["O", "2r", 0, 0.5, 0.2415], ["O", "4v", 0.5, 0.2496, 0.251]], "relaxed_in": "r²SCAN+U (U = 1.7 eV on Mn and 2.5 eV on Fe)", "starting_structure": "a calculated one from the Materials Project"}, "values": {"infrared_active_lines": 55, "strongest_line_cm-1": 371, "its_intensity_km_per_mol": 5779, "total_intensity_km_per_mol": 19440, "highest_polar_longitudinal_frequency_cm-1": 707, "lines": [{"frequency_cm-1": 173, "symmetry": "B1u (∥ c)", "relative_intensity": 0, "raman_active": false, "kinetic_energy": "Mn 42%, Fe 33%, Mg 16%"}, {"frequency_cm-1": 175, "symmetry": "B3u (∥ a)", "relative_intensity": 0, "raman_active": false, "kinetic_energy": "Mn 61%, Mg 22%, O 16%"}, {"frequency_cm-1": 177, "symmetry": "B2u (∥ b)", "relative_intensity": 0, "raman_active": false, "kinetic_energy": "Mn 31%, Mg 26%, Fe 26%"}, {"frequency_cm-1": 182, "symmetry": "B3u (∥ a)", "relative_intensity": 0, "raman_active": false, "kinetic_energy": "Fe 56%, Mg 25%, O 19%"}, {"frequency_cm-1": 209, "symmetry": "B1g", "relative_intensity": null, "raman_active": true, "kinetic_energy": "Mg 70%, O 30%"}, {"frequency_cm-1": 209, "symmetry": "B2g", "relative_intensity": null, "raman_active": true, "kinetic_energy": "Mg 72%, O 28%"}, {"frequency_cm-1": 213, "symmetry": "B3g", "relative_intensity": null, "raman_active": true, "kinetic_energy": "Mg 72%, O 28%"}, {"frequency_cm-1": 214, "symmetry": "B3g", "relative_intensity": null, "raman_active": true, "kinetic_energy": "Mg 72%, O 28%"}, {"frequency_cm-1": 220, "symmetry": "B2u (∥ b)", "relative_intensity": 0, "raman_active": false, "kinetic_energy": "Mn 35%, Fe 34%, Mg 29%"}, {"frequency_cm-1": 221, "symmetry": "B1u (∥ c)", "relative_intensity": 0, "raman_active": false, "kinetic_energy": "Fe 42%, Mn 31%, Mg 18%"}, {"frequency_cm-1": 246, "symmetry": "B1u (∥ c)", "relative_intensity": 0, "raman_active": false, "kinetic_energy": "Mg 72%, O 19%"}, {"frequency_cm-1": 254, "symmetry": "B3g", "relative_intensity": null, "raman_active": true, "kinetic_energy": "Mg 89%"}, {"frequency_cm-1": 257, "symmetry": "Ag", "relative_intensity": null, "raman_active": true, "kinetic_energy": "Mg 96%"}, {"frequency_cm-1": 261, "symmetry": "B3u (∥ a)", "relative_intensity": 0, "raman_active": false, "kinetic_energy": "Mg 65%, O 17%, Mn 16%"}, {"frequency_cm-1": 261, "symmetry": "B2u (∥ b)", "relative_intensity": 0, "raman_active": false, "kinetic_energy": "Mg 66%, O 21%"}, {"frequency_cm-1": 264, "symmetry": "B3u (∥ a)", "relative_intensity": 0, "raman_active": false, "kinetic_energy": "Mg 69%, Fe 16%, O 16%"}, {"frequency_cm-1": 283, "symmetry": "B1u (∥ c)", "relative_intensity": 0, "raman_active": false, "kinetic_energy": "Mg 84%, O 15%"}, {"frequency_cm-1": 284, "symmetry": "B3u (∥ a)", "relative_intensity": 0, "raman_active": false, "kinetic_energy": "Mg 85%"}, {"frequency_cm-1": 286, "symmetry": "B2u (∥ b)", "relative_intensity": 0, "raman_active": false, "kinetic_energy": "Mg 83%, O 17%"}, {"frequency_cm-1": 292, "symmetry": "B2u (∥ b)", "relative_intensity": 0, "raman_active": false, "kinetic_energy": "Mg 60%, O 19%"}, {"frequency_cm-1": 302, "symmetry": "B1g", "relative_intensity": null, "raman_active": true, "kinetic_energy": "Mg 87%"}, {"frequency_cm-1": 307, "symmetry": "B1u (∥ c)", "relative_intensity": 0, "raman_active": false, "kinetic_energy": "Mg 64%, O 33%"}, {"frequency_cm-1": 310, "symmetry": "B2g", "relative_intensity": null, "raman_active": true, "kinetic_energy": "Mg 91%"}, {"frequency_cm-1": 316, "symmetry": "Ag", "relative_intensity": null, "raman_active": true, "kinetic_energy": "Mg 72%, O 28%"}, {"frequency_cm-1": 316, "symmetry": "Au", "relative_intensity": null, "raman_active": false, "kinetic_energy": "Mg 94%"}, {"frequency_cm-1": 322, "symmetry": "Ag", "relative_intensity": null, "raman_active": true, "kinetic_energy": "Mg 72%, O 28%"}, {"frequency_cm-1": 322, "symmetry": "B1u (∥ c)", "relative_intensity": 12, "raman_active": false, "kinetic_energy": "Mg 69%, O 25%"}, {"frequency_cm-1": 324, "symmetry": "B2u (∥ b)", "relative_intensity": 1, "raman_active": false, "kinetic_energy": "Mg 71%, O 27%"}, {"frequency_cm-1": 327, "symmetry": "B1u (∥ c)", "relative_intensity": 0, "raman_active": false, "kinetic_energy": "Mg 59%, O 32%"}, {"frequency_cm-1": 333, "symmetry": "Ag", "relative_intensity": null, "raman_active": true, "kinetic_energy": "Mg 100%"}, {"frequency_cm-1": 339, "symmetry": "Ag", "relative_intensity": null, "raman_active": true, "kinetic_energy": "Mg 100%"}, {"frequency_cm-1": 343, "symmetry": "B3u (∥ a)", "relative_intensity": 2, "raman_active": false, "kinetic_energy": "Mg 86%"}, {"frequency_cm-1": 344, "symmetry": "B2u (∥ b)", "relative_intensity": 3, "raman_active": false, "kinetic_energy": "Mg 81%"}, {"frequency_cm-1": 347, "symmetry": "B3g", "relative_intensity": null, "raman_active": true, "kinetic_energy": "O 78%, Mg 22%", "motion": "stretches Mg–O"}, {"frequency_cm-1": 352, "symmetry": "B3u (∥ a)", "relative_intensity": 0, "raman_active": false, "kinetic_energy": "Mg 97%"}, {"frequency_cm-1": 353, "symmetry": "B2u (∥ b)", "relative_intensity": 2, "raman_active": false, "kinetic_energy": "O 76%, Mg 23%", "motion": "stretches Mg–O"}, {"frequency_cm-1": 354, "symmetry": "B1u (∥ c)", "relative_intensity": 1, "raman_active": false, "kinetic_energy": "O 57%, Mg 42%", "motion": "stretches Mg–O"}, {"frequency_cm-1": 361, "symmetry": "B1g", "relative_intensity": null, "raman_active": true, "kinetic_energy": "Mg 98%"}, {"frequency_cm-1": 364, "symmetry": "B3g", "relative_intensity": null, "raman_active": true, "kinetic_energy": "Mg 89%"}, {"frequency_cm-1": 364, "symmetry": "B2g", "relative_intensity": null, "raman_active": true, "kinetic_energy": "Mg 100%"}, {"frequency_cm-1": 369, "symmetry": "B3g", "relative_intensity": null, "raman_active": true, "kinetic_energy": "Mg 97%"}, {"frequency_cm-1": 371, "symmetry": "B3u (∥ a)", "relative_intensity": 100, "raman_active": false, "kinetic_energy": "O 59%, Mg 41%", "motion": "stretches Mg–O"}, {"frequency_cm-1": 380, "symmetry": "B1u (∥ c)", "relative_intensity": 74, "raman_active": false, "kinetic_energy": "O 59%, Mg 41%", "motion": "stretches Mg–O"}, {"frequency_cm-1": 386, "symmetry": "B3g", "relative_intensity": null, "raman_active": true, "kinetic_energy": "O 56%, Mg 44%", "motion": "stretches Mg–O"}, {"frequency_cm-1": 386, "symmetry": "B2u (∥ b)", "relative_intensity": 99, "raman_active": false, "kinetic_energy": "O 56%, Mg 44%", "motion": "stretches Mg–O"}, {"frequency_cm-1": 387, "symmetry": "Ag", "relative_intensity": null, "raman_active": true, "kinetic_energy": "O 95%"}, {"frequency_cm-1": 390, "symmetry": "B2g", "relative_intensity": null, "raman_active": true, "kinetic_energy": "O 72%, Mg 28%", "motion": "stretches Mg–O"}, {"frequency_cm-1": 391, "symmetry": "B1g", "relative_intensity": null, "raman_active": true, "kinetic_energy": "O 67%, Mg 33%", "motion": "stretches Mg–O"}, {"frequency_cm-1": 391, "symmetry": "B2u (∥ b)", "relative_intensity": 3, "raman_active": false, "kinetic_energy": "Mg 69%, O 28%"}, {"frequency_cm-1": 392, "symmetry": "B1u (∥ c)", "relative_intensity": 11, "raman_active": false, "kinetic_energy": "O 74%, Mg 25%", "motion": "stretches Mg–O"}, {"frequency_cm-1": 397, "symmetry": "B3u (∥ a)", "relative_intensity": 0, "raman_active": false, "kinetic_energy": "O 75%, Mg 24%", "motion": "stretches Mg–O"}, {"frequency_cm-1": 399, "symmetry": "B3u (∥ a)", "relative_intensity": 0, "raman_active": false, "kinetic_energy": "O 63%, Mg 35%", "motion": "stretches Mg–O"}, {"frequency_cm-1": 399, "symmetry": "B1u (∥ c)", "relative_intensity": 0, "raman_active": false, "kinetic_energy": "O 49%, Mg 49%", "motion": "stretches Mg–O"}, {"frequency_cm-1": 402, "symmetry": "B3u (∥ a)", "relative_intensity": 2, "raman_active": false, "kinetic_energy": "Mg 82%, O 18%", "motion": "stretches Mg–O"}, {"frequency_cm-1": 406, "symmetry": "B2u (∥ b)", "relative_intensity": 0, "raman_active": false, "kinetic_energy": "Mg 50%, O 49%", "motion": "stretches Mg–O"}, {"frequency_cm-1": 408, "symmetry": "B1u (∥ c)", "relative_intensity": 0, "raman_active": false, "kinetic_energy": "Mg 84%, O 16%", "motion": "stretches Mg–O"}, {"frequency_cm-1": 409, "symmetry": "B3g", "relative_intensity": null, "raman_active": true, "kinetic_energy": "O 71%, Mg 29%", "motion": "stretches Mg–O"}, {"frequency_cm-1": 412, "symmetry": "B2u (∥ b)", "relative_intensity": 0, "raman_active": false, "kinetic_energy": "Mg 71%, O 29%", "motion": "stretches Mg–O"}, {"frequency_cm-1": 414, "symmetry": "Ag", "relative_intensity": null, "raman_active": true, "kinetic_energy": "Mg 78%, O 22%"}, {"frequency_cm-1": 414, "symmetry": "B3g", "relative_intensity": null, "raman_active": true, "kinetic_energy": "Mg 53%, O 47%", "motion": "stretches Mg–O"}, {"frequency_cm-1": 417, "symmetry": "B3u (∥ a)", "relative_intensity": 0, "raman_active": false, "kinetic_energy": "O 86%", "motion": "stretches Mg–O"}, {"frequency_cm-1": 421, "symmetry": "B2u (∥ b)", "relative_intensity": 0, "raman_active": false, "kinetic_energy": "O 87%", "motion": "stretches Mg–O"}, {"frequency_cm-1": 425, "symmetry": "B1g", "relative_intensity": null, "raman_active": true, "kinetic_energy": "O 88%", "motion": "stretches Mg–O"}, {"frequency_cm-1": 426, "symmetry": "B1u (∥ c)", "relative_intensity": 0, "raman_active": false, "kinetic_energy": "O 67%, Mg 33%", "motion": "stretches Mg–O"}, {"frequency_cm-1": 426, "symmetry": "B2g", "relative_intensity": null, "raman_active": true, "kinetic_energy": "O 91%", "motion": "stretches Mg–O"}, {"frequency_cm-1": 439, "symmetry": "Au", "relative_intensity": null, "raman_active": false, "kinetic_energy": "O 94%", "motion": "stretches Mg–O"}, {"frequency_cm-1": 440, "symmetry": "B2u (∥ b)", "relative_intensity": 0, "raman_active": false, "kinetic_energy": "O 90%", "motion": "stretches Mg–O"}, {"frequency_cm-1": 441, "symmetry": "B3u (∥ a)", "relative_intensity": 0, "raman_active": false, "kinetic_energy": "O 92%", "motion": "stretches Mg–O"}, {"frequency_cm-1": 447, "symmetry": "B1u (∥ c)", "relative_intensity": 0, "raman_active": false, "kinetic_energy": "O 93%", "motion": "stretches Mg–O"}, {"frequency_cm-1": 448, "symmetry": "B2u (∥ b)", "relative_intensity": 0, "raman_active": false, "kinetic_energy": "O 89%", "motion": "stretches Mg–O"}, {"frequency_cm-1": 450, "symmetry": "Ag", "relative_intensity": null, "raman_active": true, "kinetic_energy": "O 98%"}, {"frequency_cm-1": 457, "symmetry": "Ag", "relative_intensity": null, "raman_active": true, "kinetic_energy": "O 97%"}, {"frequency_cm-1": 459, "symmetry": "B1u (∥ c)", "relative_intensity": 4, "raman_active": false, "kinetic_energy": "O 76%, Mg 22%", "motion": "stretches Mg–O"}, {"frequency_cm-1": 469, "symmetry": "B3u (∥ a)", "relative_intensity": 0, "raman_active": false, "kinetic_energy": "O 97%", "motion": "stretches Mg–O"}, {"frequency_cm-1": 477, "symmetry": "B3g", "relative_intensity": null, "raman_active": true, "kinetic_energy": "O 95%", "motion": "stretches Mg–O"}, {"frequency_cm-1": 477, "symmetry": "B1g", "relative_intensity": null, "raman_active": true, "kinetic_energy": "O 100%", "motion": "stretches Mg–O"}, {"frequency_cm-1": 480, "symmetry": "B2g", "relative_intensity": null, "raman_active": true, "kinetic_energy": "O 100%", "motion": "stretches Mg–O"}, {"frequency_cm-1": 489, "symmetry": "B3g", "relative_intensity": null, "raman_active": true, "kinetic_energy": "O 99%", "motion": "stretches Mg–O"}, {"frequency_cm-1": 498, "symmetry": "B3u (∥ a)", "relative_intensity": 0, "raman_active": false, "kinetic_energy": "O 94%"}, {"frequency_cm-1": 500, "symmetry": "B2u (∥ b)", "relative_intensity": 3, "raman_active": false, "kinetic_energy": "O 97%"}, {"frequency_cm-1": 501, "symmetry": "B1u (∥ c)", "relative_intensity": 0, "raman_active": false, "kinetic_energy": "O 88%", "motion": "stretches Mg–O"}, {"frequency_cm-1": 502, "symmetry": "B3u (∥ a)", "relative_intensity": 3, "raman_active": false, "kinetic_energy": "O 95%", "motion": "stretches Fe–O"}, {"frequency_cm-1": 532, "symmetry": "B1u (∥ c)", "relative_intensity": 5, "raman_active": false, "kinetic_energy": "O 92%"}, {"frequency_cm-1": 539, "symmetry": "B3u (∥ a)", "relative_intensity": 2, "raman_active": false, "kinetic_energy": "O 98%"}, {"frequency_cm-1": 544, "symmetry": "B2u (∥ b)", "relative_intensity": 1, "raman_active": false, "kinetic_energy": "O 97%"}, {"frequency_cm-1": 553, "symmetry": "B2u (∥ b)", "relative_intensity": 0, "raman_active": false, "kinetic_energy": "O 82%", "motion": "stretches Mg–O"}, {"frequency_cm-1": 570, "symmetry": "B1u (∥ c)", "relative_intensity": 0, "raman_active": false, "kinetic_energy": "O 76%, Mg 22%"}, {"frequency_cm-1": 575, "symmetry": "B3g", "relative_intensity": null, "raman_active": true, "kinetic_energy": "O 71%, Mg 29%", "motion": "stretches Mg–O"}, {"frequency_cm-1": 599, "symmetry": "B1u (∥ c)", "relative_intensity": 2, "raman_active": false, "kinetic_energy": "O 74%, Mg 24%"}, {"frequency_cm-1": 606, "symmetry": "Ag", "relative_intensity": null, "raman_active": true, "kinetic_energy": "O 79%, Mg 21%"}, {"frequency_cm-1": 607, "symmetry": "B2u (∥ b)", "relative_intensity": 0, "raman_active": false, "kinetic_energy": "O 70%, Mg 30%"}, {"frequency_cm-1": 627, "symmetry": "Ag", "relative_intensity": null, "raman_active": true, "kinetic_energy": "O 73%, Mg 27%"}, {"frequency_cm-1": 629, "symmetry": "Ag", "relative_intensity": null, "raman_active": true, "kinetic_energy": "O 75%, Mg 25%"}]}, "ground_state": {"method": "r²SCAN+U", "program": "dft", "energy_above_hull_meV_per_atom": 13, "magnetic_order": "antiferromagnetic"}, "notes_on_the_results": {"notes": ["Those differ slightly, which adds to the error of any difference between the runs, and can by itself fail a check.", "The field's k-mesh was a little too coarse. So HSE06's response is corrected by half of the change that PBEsol+U shows from that mesh to a converged one, since HSE06's electronic permittivity changed by about that share in our tests. Uncorrected, the mean electronic permittivity is 3.18. In our tests HSE06's electronic permittivity was 5% below the measured one in MnO, and 7 to 25% below PBEsol+U's in four oxides.", "The second strongest line, at 386 cm⁻¹, is 99% as strong as the strongest, so a small error could make them change places.", "The Born charges, as means over directions and each element's atoms, are 2.01 for Mg, 2.27 for Mn, 2.11 for Fe and −2.03 for O. A line's dipole needn't follow from the mean Born charges, since their principal values run from −2.63 to −1.65 for O.", "The remaining notes are on the crystal's structure and ground state.", "The lowest calculated mixture of competing phases rests on the fitted energy of Fe, with which that metal's compounds are usually off by 0.1 eV for each of its atoms, and seldom by over 0.3. Alloys and other metal-rich compounds of Fe are left out in r²SCAN+U, and one of them might lower the mixture."]}, "run_times": {"this_property": ["r²SCAN+U finite-difference Γ-point phonons with their ground state (64 atoms, 3×3×3 k-mesh, spin-polarised): 3.5 h on 16 vCPUs (Intel Xeon).", "r²SCAN+U single point with Berry-phase polarisation, 49 runs (64 atoms, 3×3×3 k-mesh, spin-polarised): 21 s to 7.0 min each on 16 vCPUs, summing to 91 min.", "HSE06 single point (64 atoms, 4 k-points, spin-polarised): 11 min on 16 vCPUs (Intel Xeon).", "HSE06 DFPT permittivity and Born charges with their ground state (64 atoms, 4 k-points, spin-polarised): 40 min on 32 vCPUs (Intel Xeon).", "PBEsol+U single point, 3 runs (64 atoms, spin-polarised): from 17 s (3×3×3 k-mesh) to 28 s (72 k-points) on 16 vCPUs (Intel Xeon), summing to 66 s.", "PBEsol+U search for the lowest filling of the orbitals (64 atoms, 4 k-points, spin-polarised, light settings): 96 s on 16 vCPUs (Intel Xeon).", "PBEsol+U single point with band energies, 2 runs (64 atoms, 72 k-points, spin-polarised): 51 s (bands at 8 k-points) and 2.0 min (bands at 43 k-points) on 16 vCPUs (Intel Xeon).", "PBEsol+U DFPT permittivity and Born charges with their ground state (64 atoms, 4 k-points, spin-polarised): 8.5 min on 16 vCPUs (Intel Xeon).", "PBEsol+U DFPT permittivity and Born charges with their ground state (64 atoms, 36 k-points, further k-points of its own for the field's response, spin-polarised): 10 min on 16 vCPUs (Intel Xeon).", "Together these used 111 vCPU-hours."]}}